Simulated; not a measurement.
{"formula": "BaIrP", "space_group": "P2_13", "property": "dilute substitutional solute", "of": {"solute": "Mn"}, "method": {"name": "r²SCAN supercell, relaxed in a fixed cell and corrected for its strain", "program": "dft", "known_error": "In pure non-magnetic metals, plain r²SCAN missed 22 measured heats of solution by 0.13 eV on average and up to 0.5, 32 changes of volume by 0.6 Å³ and up to 3.8, with transition metals' the worst, and 18 bindings with a vacancy by 0.07 eV and up to 0.2, and all three heats at saturation were 0.3 to 0.7 eV too high; no compound was checked."}, "notes": ["One atom of Mn took the place of one of Ir or P or Ba in a supercell of 48 atoms that repeats every 11.3 Å, and the atoms were relaxed in the fixed cell. Each of three unlike sites was calculated.", "The values leave out spin–orbit coupling.", "The remaining notes are on the crystal's structure and ground state.", "A real form can lie above another if it is made at high pressure or temperature. DFT can also misrank two forms, as r²SCAN puts rutile above anatase, and hcp Co above bcc."], "caution": "Some of these results are doubtful; see the notes after them.", "values": {"replaces": "Ir", "heat_of_solution_from_its_element_eV": 0.63, "chemical_potential_of_the_replaced_atom_for_that_heat_from_its_element_eV": -0.79, "heat_of_solution_at_saturation_eV": 1.19, "change_of_volume_Å3_per_solute_atom": 4.6, "solute_moment_μB": 3.6}, "structure": {"cell": {"a": 6.501}, "sites": [["Ba", "4a", 0.1203, 0.1203, 0.1203], ["Ir", "4a", 0.8475, 0.8475, 0.8475], ["P", "4a", 0.4029, 0.4029, 0.4029]], "relaxed_in": "r²SCAN", "starting_structure": "a calculated one from the Materials Project"}, "ground_state": {"method": "r²SCAN", "program": "dft", "energy_above_hull_meV_per_atom": 19, "magnetic_order": "none"}, "notes_on_the_results": {"notes": ["Its heat of solution on Ir is 0.63 eV, counted from antiferromagnetic δ-Mn (space group Im-3m, lower in r²SCAN than its usual form). That is for the growth of the host that favours the solute most, with a chemical potential, counted from the element at 0 K, of −0.79 eV for Ir, in equilibrium with solid BaIr₂P₂ from Alexandria and solid Ba₅P₄ from the Materials Project. The heat would be 0.82 eV on P and 1.48 eV on Ba, in the growth that favours each. So those differences needn't be site preferences. The Mn prefers the site of Ir to that of Ba by 0.85 eV where the host is grown poorest in Ir, the site of P to that of Ir by 0.24 eV where it is poorest in P, and the site of Ir to that of Ba by 0.07 eV where it is poorest in Ba. At saturation the heat on Ir is 1.19 eV, with chemical potentials, counted from the elements at 0 K, of −0.36 eV for Mn and −0.58 eV for Ir, in equilibrium with solid Ba₃P₂ from the Materials Project, solid MnIr (structure by analogy) and solid BaMn₂P₂ from the Materials Project. That heat depends on how stable solid MnIr really is, for which only a predicted structure was used. The higher the heat at saturation, the less dissolves.", "With the Mn on Ir, relaxing moves the nearest atoms: 3 P by 0.07 Å outwards. The Mn ends 0.03 Å off the site, and as nearest neighbours has 3 P at 2.39 Å. By the cell's stress and the host's bulk modulus, each atom of Mn would swell the crystal by 4.6 Å³, or 20% of a mean atom's volume. The Mn has a moment of 3.64 μB. A real solute's may fluctuate or be screened, which this calculation can't show, and its size and heat depend on it. The cell has a net moment of 3.92 μB, along the solute's.", "On P the Mn would change the volume by +10.7 Å³, has a moment of 3.82 μB, and has 3 Ir at 2.51 Å. On Ba it would change the volume by −9.6 Å³, ends 0.71 Å off the site, has a moment of 4.32 μB, and has 3 Ir at 2.58 to 3.02 Å and 1 P at 3.04 Å.", "No site between the atoms was calculated. Each cell was relaxed again after the Mn had been pushed 0.3 Å off its place, so that no symmetry could hold it. That lowered the cell's energy by 0.04 eV for the lone Mn on Ba, and the results above are for that form. A lower form may still have been missed. Zero-point motion and the entropy of vibrations are left out.", "The remaining notes are on the crystal's structure and ground state.", "The crystal lies 19 meV per atom above another structure of this formula, one built by analogy with a form of BaPdP, in space group Cmce."]}, "run_times": {"this_property": ["Choice of a supercell: 3 s on 16 vCPUs (AMD EPYC).", "r²SCAN single point, 3 runs (12 atoms, 500 k-points): 25 to 27 s each on 4 vCPUs (AMD EPYC), summing to 78 s.", "r²SCAN single point, 8 runs (48 atoms, spin-polarised): from 46 s (3×3×3 k-mesh) to 7.1 min (5×5×5 k-mesh) on 16 vCPUs (AMD EPYC), summing to 18 min.", "r²SCAN relaxation in a fixed cell, 13 runs (48 atoms, 3×3×3 k-mesh): from 29 s (4 steps) to 2.8 min (spin-polarised, 5 steps) on 16 vCPUs (AMD EPYC), summing to 18 min.", "Together these used 9.7 vCPU-hours.", "Its runs, timed or not, include those on the perfect crystal, but not any shared ones behind its elements' energies and its competing phases."]}}